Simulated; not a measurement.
{"formula": "MnTa2S6", "space_group": "C2/m", "property": "effective masses", "method": {"name": "r²SCAN+rVV10 without spin–orbit coupling or phonons, as the bare bands' conductivity masses, averaged over each edge's carriers at 300 K", "program": "The DFT code and BoltzTraP2 26.3.1", "known_error": "We have no test on magnets or on bands as narrow as its holes', whose masses depend strongly on the functional, and whose real carriers often hop as small polarons."}, "notes": ["A carrier's mass is the harmonic mean over directions.", "The distance to the next band is the least at one k-point, among the states within 0.1 eV of the edge.", "The masses are averaged over magnetic domains.", "The moments are held in their order, which a real crystal may have lost at 300 K. Another order, even of nearly the same energy, can halve or double a heavy mass.", "The magnetic cell is 4 times as large as the crystal's primitive cell. That folds the bands, so the next band can be the same one, brought from another wavevector.", "The remaining notes are on the crystal's structure and ground state.", "r²SCAN+rVV10 can choose the wrong magnetic order, or give one to a crystal that really has none."], "caution": "Some of these results are doubtful; see the notes after them.", "values": {"electron_mass_mₑ": 2.7, "electron_masses_by_direction_mₑ": {"along b": 1.2, "at 10° from the normal to the ab plane": 4.2, "at 10° from a": 33}, "electron_mass_within_layers_mₑ": 1.9, "electron_density_of_states_mass_mₑ": 4.9, "effective_density_of_conduction_states_at_300_K_per_cm3": 2.8e+20, "distance_to_the_next_conduction_band_of_its_spin_eV": 0.17, "hole_mass_mₑ": 3.5, "hole_masses_by_direction_mₑ": {"along b": 2.0, "at 17° from the normal to the ab plane": 3.2, "at 17° from a": 17}, "hole_mass_within_layers_mₑ": 2.5, "hole_density_of_states_mass_mₑ": 6.0, "effective_density_of_valence_states_at_300_K_per_cm3": 3.7e+20, "distance_to_the_next_valence_band_of_its_spin_eV": 0.06}, "structure": {"cell": {"a": 12.085, "b": 3.288, "c": 9.954, "beta": 117.39}, "sites": [["Mn", "2a", 0, 0, 0], ["Ta", "4i", 0.3195, 0, 0.7088], ["S", "4i", 0.0086, 0, 0.2345], ["S", "4i", 0.2123, 0, 0.124], ["S", "4i", 0.3371, 0, 0.4584]], "relaxed_in": "r²SCAN+rVV10", "starting_structure": "a calculated one from the Alexandria database"}, "ground_state": {"method": "r²SCAN+rVV10", "program": "dft", "energy_above_hull_meV_per_atom": 48, "magnetic_order": "antiferromagnetic"}, "notes_on_the_results": {"notes": ["The gap of these bands, 0.22 eV, is well under HSE06's, 0.51, but HSE06 can overstate the gaps of such compounds, so either may be the nearer.", "The real crystal may be a metal, without these band edges.", "The remaining notes are on the crystal's structure and ground state.", "Another structure of this formula, one from Alexandria in space group C2/m too but with its atoms arranged differently, lies 15 meV per atom below the crystal.", "A non-collinear magnetic order, of which none was calculated, is likely to be lower.", "The ground state's band edges weren't searched for again with spin–orbit coupling, so its gap with that may be too wide.", "Calculated moments can open a gap as narrow as this crystal's in one that is really a metal, as r²SCAN's do in TaSe₂, though a real gap may also be wider."]}, "run_times": {"this_property": ["r²SCAN+rVV10 single point with band energies, 9 runs (36 atoms, 60 k-points, spin-polarised): from 35 s (bands at 1 k-point) to 4.2 min (bands at 283 k-points) on 16 vCPUs (AMD EPYC), summing to 23 min.", "BoltzTraP2, band interpolation and Boltzmann transport (36 atoms, 14 bands, 781 irreducible k-points): 24 s on 4 vCPUs (Intel Xeon).", "Together these used 6.0 vCPU-hours."]}}